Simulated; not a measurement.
{"title": "C₂H₂(g) → C₂H₂*, at the two atoms of one dimer (bare Ge and bare Ge) on otherwise Cl-covered Si(001)-2×1", "sort": "addition to dangling bonds", "process": "epitaxy on Si from the vapour, or its doping, pretreatment or contamination", "equation": "C₂H₂(g) → C₂H₂*", "surface": "Cl-covered Si(001)-2×1: rows of dimers, eight to a cell. Each dangling bond bears Cl, except at the reacting site. The site is the two atoms of one dimer (Ge and Ge), which are bare. What it costs to uncover a site isn't counted. In the equation, * marks a group on the surface.", "molecules": ["acetylene"], "series": [{"series": "addition to dangling bonds, as the reaction changes (crystal: Si; face: (001)-2×1; cover of the other sites: Cl; at the two atoms of one dimer (bare Ge and bare Ge))", "what_changes": "the reaction", "here": "C₂H₂(g) → C₂H₂*"}, {"series": "addition to dangling bonds, as the cover of the other sites changes (reaction: C₂H₂(g) → C₂H₂*; crystal: Si; face: (001)-2×1; at the two atoms of one dimer (bare Ge and bare Ge))", "what_changes": "the cover of the other sites", "here": "Cl"}, {"series": "addition to dangling bonds, as the site's atoms change (reaction: C₂H₂(g) → C₂H₂*; crystal: Si; face: (001)-2×1; cover of the other sites: Cl; site: the two atoms of one dimer)", "what_changes": "the site's atoms", "here": "at the two atoms of one dimer (bare Ge and bare Ge)"}], "method": {"slab": "The slab has 7 atomic layers, and was built at the bulk's r²SCAN+rVV10 lattice constants. Its lowest two layers are held, as is the underside's ending of H. The top's reconstruction and cover were chosen, and weren't tested against others. For this record DFT relaxed all but the 64 held atoms of the slab's 158 (Ge₂Si₁₁₀H₃₂Cl₁₄), in a periodic cell of 15.37 by 15.37 Å at 90° (2.36 nm²) that is 25 Å high.", "dft": "Plane-wave PAW DFT in our DFT code, with a cutoff of 510 eV (around which the plane waves fade out), the single k-point (0.25, 0.25), Gaussian smearing of 0.02 eV and a dipole correction. Each gas is one molecule in a box, at the same cutoff. Structures were converged on r²SCAN+rVV10's own forces, to 0.03 eV/Å unless a doubt says otherwise, by our optimiser, in which a learned potential only chooses the next point. Each energy is then a single point with a search for lower electronic states, magnetic ones included. The values in HSE06-D3(BJ), rev-vdW-DF2, RPBE and ωB97M-V are such single points on r²SCAN+rVV10's structures, and not those methods' own minima or saddles. RPBE has no dispersion term, so can put a state that dispersion binds, as it does a large adsorbed molecule, far too high.", "search": "Paths were searched with the potential PET-MAD (PET-MAD-S 1.6, learned from r²SCAN without spin), with D3(BJ) added. From 1 choice of reacting atoms it relaxed 96 poses with the bonds half made, tried to climb from 4 of them to saddles, and drove the bonds from 10 other starts, and found 11 paths, repeats included. One of the lowest paths was then tried in DFT. Each saddle has a negative curvature in DFT, and was followed down on both sides. A lower path, or another reaction altogether, may exist. Any barrier between the gas and the path's start wasn't searched for in DFT.", "clusters": "A value “on a cluster” is the slab's in ωB97M-V, plus the named method's less ωB97M-V's on C2H14Ge2Si7, which is cut from each structure around the reacting atoms, with H on its 12 cut bonds. A gas is its own cluster. Those runs are our DFT code's, all-electron and scalar-relativistic, with the functionals in x2c-TZVPPall with added diffuse functions, and with no counterpoise correction. CCSD(T) is on restricted Hartree–Fock orbitals, with a frozen core and frozen natural orbitals, in x2c-TZVPPall, and MP2 adds the step to x2c-QZVPPall with diffuse functions, without extrapolating. Whatever the cluster leaves out, such as most of a molecule's binding by dispersion, stays the hybrid's. As a test of the cut, the change from r²SCAN+rVV10 to ωB97M-V in the barrier differs by 0.01 eV between cluster and slab, or 3% of that value.", "zero_point_terms": "They are harmonic, from the vibrations of 10 atoms at and around the reacting bonds, with all the others held. Each is for r²SCAN+rVV10's own states, and needn't suit a method whose value is between others.", "warnings": "The optimiser's points go through the program's interface for dynamics, which can warn of a trajectory's energy whenever the search jumps to an unrelated structure. A real change of electronic state at a given structure shows against its single point, and is then listed as a doubt."}, "known_errors": ["This sort of step missed our check against measurements. Against the measured activation energy of acetylene's sticking on Si(001), with zero-point terms added and the lowest of our mechanisms, r²SCAN+rVV10 was 0.50 eV too low (311% of its size). On the same structures the error was 0.48 eV (302%) in HSE06-D3(BJ), 0.41 eV (255%) in rev-vdW-DF2, 0.01 eV (6%) in RPBE. An apparent activation energy of sticking is only a rough measure of the saddle's energy from the gas.", "In 94 random steps of this kind, a second search with two to four times the tries found a path more than 0.1 eV lower, or one with no barrier, in 6, where barriers averaged 1.0 eV. Six slower ones hadn't ended, and neither search can find a mechanism that wasn't among its routes.", "On our structures, mostly of non-metals, VASP's single points repeated 133 of r²SCAN+rVV10's barriers to 0.008 eV on average (1% of their mean size), and 159 reaction energies to 0.012 eV (1%). A finer k-mesh moved such values by under 0.01 eV on average (under 1%), and by 0.17 eV at most.", "Energies are electronic ones, extrapolated to no smearing, with no zero-point, thermal or entropy terms and no spin–orbit coupling. They hold for this slab and coverage, and the slab's size wasn't varied for this case."], "reacting_bonds": {"site_and_mechanism": "one C atom bonds to each site", "bonds_to_form": ["C159–Ge11", "C160–Ge12"]}, "outcome": "One saddle was found on the path.", "values": [{"quantity": "barrier", "definition": "The energy of the saddle less that of the adsorbed complex. The path itself starts 0.03 eV above the latter, and no barrier between those two was calculated.", "eV": {"r²SCAN+rVV10": 0.21, "CCSD(T) on a cluster": 0.37, "HSE06-D3(BJ)": 0.27, "rev-vdW-DF2": 0.23, "RPBE": 0.15, "ωB97M-V": 0.45}, "agreement": "The slab's 4 methods with dispersion span 0.24 eV, or 114% of r²SCAN+rVV10's value.", "zero_point_term_to_add_eV": {"r²SCAN+rVV10": -0.02}}, {"quantity": "saddle's energy from the gas", "definition": "The energy of the saddle less that of the reactants apart. It's negative where the saddle lies below the gas's level.", "eV": {"r²SCAN+rVV10": -0.55, "CCSD(T) on a cluster": -0.34, "HSE06-D3(BJ)": -0.53, "rev-vdW-DF2": -0.44, "RPBE": 0.06, "ωB97M-V": -0.36}, "agreement": "The slab's 4 methods with dispersion agree on the sign, and span 0.19 eV, or 35% of r²SCAN+rVV10's value. RPBE, without dispersion, has the opposite sign to r²SCAN+rVV10.", "zero_point_term_to_add_eV": {"r²SCAN+rVV10": 0.02}}, {"quantity": "reverse barrier", "definition": "The energy of the saddle less that of the path's end.", "eV": {"r²SCAN+rVV10": 1.75, "CCSD(T) on a cluster": 1.88, "HSE06-D3(BJ)": 1.81, "rev-vdW-DF2": 1.49, "RPBE": 1.52, "ωB97M-V": 1.87}, "agreement": "The slab's 4 methods with dispersion span 0.38 eV, or 22% of r²SCAN+rVV10's value.", "zero_point_term_to_add_eV": {"r²SCAN+rVV10": -0.12}}, {"quantity": "adsorption energy", "definition": "The energy of the adsorbed complex less that of the reactants apart. It's negative where the gas binds, before it reacts. Only places near the reacting sites were searched.", "eV": {"r²SCAN+rVV10": -0.75, "CCSD(T) on a cluster": -0.71, "HSE06-D3(BJ)": -0.8, "rev-vdW-DF2": -0.68, "RPBE": -0.09, "ωB97M-V": -0.81}, "agreement": "The slab's 4 methods with dispersion agree on the sign, and span 0.13 eV, or 17% of r²SCAN+rVV10's value. RPBE, without dispersion, has the same sign as r²SCAN+rVV10.", "zero_point_term_to_add_eV": {"r²SCAN+rVV10": 0.04}}, {"quantity": "reaction energy", "definition": "The energy of the path's end less that of the reactants apart. It's negative where the step releases energy. The product is the minimum in which this path ends, and may not be the lowest.", "eV": {"r²SCAN+rVV10": -2.3, "CCSD(T) on a cluster": -2.22, "HSE06-D3(BJ)": -2.34, "rev-vdW-DF2": -1.93, "RPBE": -1.45, "ωB97M-V": -2.23}, "agreement": "The slab's 4 methods with dispersion agree on the sign, and span 0.41 eV, or 18% of r²SCAN+rVV10's value. RPBE, without dispersion, has the same sign as r²SCAN+rVV10.", "zero_point_term_to_add_eV": {"r²SCAN+rVV10": 0.13}}], "rate_constants": {"about": "log₁₀ of rates in s⁻¹ over one saddle at one site, by harmonic transition-state theory. Each takes its method's energies, and r²SCAN+rVV10's quantum vibrations of the atoms that the zero-point terms cover, with those under 50 cm⁻¹ raised to that. The spread is that of the methods with dispersion. It isn't the whole error, since tunnelling, other paths, anharmonic motion and the other atoms' entropy are left out. None is given where a barrier is too low for the theory, or from a molecule that the method binds by under 3kT. They haven't been checked against measurements, and aren't rates of growth or etching.", "tables": [{"of": "From the gas over the saddle. It's for a free site and an ideal gas at 1 Torr, and holds while adsorbed molecules mostly desorb again. None is given where they would mostly fill the site.", "rates": [{"celsius": 400, "log10_per_second": {"r²SCAN+rVV10": null, "CCSD(T) on a cluster": 4.7, "HSE06-D3(BJ)": null, "rev-vdW-DF2": null, "RPBE": 1.7, "ωB97M-V": 4.9}}, {"celsius": 600, "log10_per_second": {"r²SCAN+rVV10": null, "CCSD(T) on a cluster": 4.3, "HSE06-D3(BJ)": null, "rev-vdW-DF2": null, "RPBE": 2.0, "ωB97M-V": 4.4}}, {"celsius": 800, "log10_per_second": {"r²SCAN+rVV10": null, "CCSD(T) on a cluster": 4.0, "HSE06-D3(BJ)": null, "rev-vdW-DF2": 4.5, "RPBE": 2.1, "ωB97M-V": 4.1}}, {"celsius": 1000, "log10_per_second": {"r²SCAN+rVV10": 4.7, "CCSD(T) on a cluster": 3.9, "HSE06-D3(BJ)": 4.6, "rev-vdW-DF2": 4.3, "RPBE": 2.3, "ωB97M-V": 4.0}, "spread_in_decades": 0.8}]}, {"of": "From the adsorbed complex over the saddle. The molecule can desorb instead, so this doesn't rank gases by how readily they react.", "rates": [{"celsius": 400, "log10_per_second": {"r²SCAN+rVV10": 10.8, "CCSD(T) on a cluster": 9.6, "HSE06-D3(BJ)": 10.4, "rev-vdW-DF2": 10.7, "RPBE": null, "ωB97M-V": 9.0}, "spread_in_decades": 1.8}, {"celsius": 600, "log10_per_second": {"r²SCAN+rVV10": 11.2, "CCSD(T) on a cluster": 10.2, "HSE06-D3(BJ)": 10.8, "rev-vdW-DF2": 11.0, "RPBE": null, "ωB97M-V": 9.8}, "spread_in_decades": 1.4}, {"celsius": 800, "log10_per_second": {"r²SCAN+rVV10": 11.4, "CCSD(T) on a cluster": 10.6, "HSE06-D3(BJ)": 11.1, "rev-vdW-DF2": 11.3, "RPBE": null, "ωB97M-V": 10.2}, "spread_in_decades": 1.2}, {"celsius": 1000, "log10_per_second": {"r²SCAN+rVV10": 11.5, "CCSD(T) on a cluster": 10.9, "HSE06-D3(BJ)": 11.3, "rev-vdW-DF2": 11.4, "RPBE": null, "ωB97M-V": 10.5}, "spread_in_decades": 1.0}]}, {"of": "Backwards from the path's end over the saddle.", "rates": [{"celsius": 400, "log10_per_second": {"r²SCAN+rVV10": 1.7, "CCSD(T) on a cluster": 0.7, "HSE06-D3(BJ)": 1.3, "rev-vdW-DF2": 3.7, "RPBE": 3.5, "ωB97M-V": 0.9}, "spread_in_decades": 3.0}, {"celsius": 600, "log10_per_second": {"r²SCAN+rVV10": 4.7, "CCSD(T) on a cluster": 3.9, "HSE06-D3(BJ)": 4.4, "rev-vdW-DF2": 6.2, "RPBE": 6.1, "ωB97M-V": 4.0}, "spread_in_decades": 2.3}, {"celsius": 800, "log10_per_second": {"r²SCAN+rVV10": 6.6, "CCSD(T) on a cluster": 5.9, "HSE06-D3(BJ)": 6.3, "rev-vdW-DF2": 7.8, "RPBE": 7.7, "ωB97M-V": 6.0}, "spread_in_decades": 1.9}, {"celsius": 1000, "log10_per_second": {"r²SCAN+rVV10": 7.9, "CCSD(T) on a cluster": 7.3, "HSE06-D3(BJ)": 7.6, "rev-vdW-DF2": 8.9, "RPBE": 8.8, "ωB97M-V": 7.4}, "spread_in_decades": 1.6}]}]}, "states": {"about": "All of these are r²SCAN+rVV10's, unless a key names another method. An atom's number is its place in the cell, and a bonded neighbour is any atom within about 1.3 times the sum of the covalent radii, which at a saddle can be a mere contact. Energies count from the surface before the step, with any arriving gas far away. An imaginary wavenumber is from DFT's curvature along a direction that the optimiser's model gave, so its size is a lower limit. Stiff vibrations are the harmonic ones above 1300 cm⁻¹, of the atoms around the reacting bonds alone. Bader's charges are left out where their basins were doubtful, and on a slab with covalent bonds between like atoms, where their signs can mislead. Löwdin's are on another scale, and are too positive by the electrons that their orbitals miss, as their mean shows. A slab's gap and edges are those of the whole thin slab at its k-points, surface states and underside included, so they aren't the material's own. Those points omit Γ, so they can overstate even the slab's gap, and serve only to compare states. Where a molecule has no bound empty level, its LUMO is a state of its box. The dipole is the whole cell's, and is positive where its positive end is on top.", "in_order": [{"state": "the surface before the step", "is": "a minimum", "bonded_neighbours_Å": {"Ge11": "Si27 2.48, Si23 2.48, Ge12 2.48", "Ge12": "Si28 2.38, Si24 2.39, Ge11 2.48"}, "loewdin_charges_e": {"Ge11": -0.08, "Ge12": 0.21, "mean of all atoms": 0.04}, "gap_eV": {"r²SCAN+rVV10": 1.22, "HSE06-D3(BJ)": 1.66}, "band_edges_from_the_vacuum_eV": {"r²SCAN+rVV10": {"highest_filled": -6.21, "lowest_empty": -4.99}, "HSE06-D3(BJ)": {"highest_filled": -6.49, "lowest_empty": -4.83}}, "dipole_e_Å": -1.11}, {"state": "the arriving gas", "is": "a molecule of C₂H₂", "stiff_vibrations_per_cm": [2062, 3416, 3518], "bonded_neighbours_Å": {"C159": "H162 1.06, C160 1.20", "C160": "H161 1.06, C159 1.20"}, "loewdin_charges_e": {"C159": -0.16, "C160": -0.16, "mean of all atoms": 0.05}, "homo_lumo_gap_eV": {"r²SCAN+rVV10": 7.35, "HSE06-D3(BJ)": 7.76}}, {"state": "the adsorbed complex", "is": "a minimum off the path, the lowest that was found with the gas whole, which may lie at another site", "energy_eV": -0.75, "lengths_Å": {"C159–Ge12": 2.33, "C160–Ge12": 2.51}, "stiff_vibrations_per_cm": [1952, 3332, 3430], "bonded_neighbours_Å": {"Ge12": "C159 2.33, Si24 2.41, Si28 2.42, Ge11 2.57", "C159": "H162 1.07, C160 1.22, Ge12 2.33", "C160": "H161 1.07, C159 1.22"}, "loewdin_charges_e": {"Ge12": 0.24, "C159": -0.12, "C160": -0.05, "mean of all atoms": 0.04}, "gap_eV": {"r²SCAN+rVV10": 1.68, "HSE06-D3(BJ)": 2.09}, "dipole_e_Å": -0.83, "other_bonds_since_the_reactants": "Ge12–C159 formed"}, {"state": "the path's start", "is": "a minimum", "energy_eV": -0.72, "lengths_Å": {"C159–Ge11": 3.42, "C160–Ge12": 2.38}, "other_bonds_since_the_reactants": "Ge12–C159 formed"}, {"state": "the saddle", "is": "a saddle", "energy_eV": -0.55, "lengths_Å": {"C159–Ge11": 2.97, "C160–Ge12": 2.1}, "imaginary_wavenumber_per_cm": 194, "stiff_vibrations_per_cm": [1785, 3206, 3416], "bonded_neighbours_Å": {"Ge11": "Si23 2.45, Si27 2.45, Ge12 2.54", "Ge12": "C160 2.10, Si24 2.40, Si28 2.40, Ge11 2.54", "C159": "H162 1.07, C160 1.24", "C160": "H161 1.08, C159 1.24, Ge12 2.10"}, "loewdin_charges_e": {"Ge11": -0.18, "Ge12": 0.26, "C159": 0.0, "C160": -0.22, "mean of all atoms": 0.04}, "gap_eV": {"r²SCAN+rVV10": 1.29, "HSE06-D3(BJ)": 1.68}, "dipole_e_Å": -0.74}, {"state": "the path's end", "is": "a minimum", "energy_eV": -2.3, "lengths_Å": {"C159–Ge11": 1.97, "C160–Ge12": 1.97}, "stiff_vibrations_per_cm": [1515, 3127, 3150], "bonded_neighbours_Å": {"Ge11": "C159 1.97, Si27 2.38, Si23 2.38, Ge12 2.47", "Ge12": "C160 1.97, Si24 2.38, Si28 2.38, Ge11 2.47", "C159": "H162 1.09, C160 1.34, Ge11 1.97", "C160": "H161 1.09, C159 1.34, Ge12 1.97"}, "loewdin_charges_e": {"Ge11": 0.19, "Ge12": 0.19, "C159": -0.28, "C160": -0.28, "mean of all atoms": 0.04}, "gap_eV": {"r²SCAN+rVV10": 1.85, "HSE06-D3(BJ)": 2.31}, "dipole_e_Å": -0.92}]}, "structures": {"about": "Positions in Å of the reacting groups and the atoms that hold them, with the vacuum along +z. The slab is periodic in its plane, so two bonded atoms may be printed a cell apart. The minima and saddles are r²SCAN+rVV10's.", "the path's start": "Ge11 8.07 7.69 15.43; Ge12 10.60 7.69 14.89; Si23 7.79 5.85 13.80; Si24 11.43 5.73 13.76; Si27 7.79 9.52 13.80; Si28 11.43 9.65 13.76; C159 10.96 7.69 17.26; C160 12.07 7.69 16.77; H161 13.12 7.69 16.53; H162 10.03 7.68 17.78", "the saddle": "Ge11 8.18 7.69 15.34; Ge12 10.67 7.68 14.86; Si23 7.78 5.83 13.80; Si24 11.44 5.71 13.73; Si27 7.78 9.54 13.80; Si28 11.44 9.66 13.73; C159 10.32 7.65 17.41; C160 11.42 7.68 16.83; H161 12.49 7.70 17.00; H162 9.43 7.62 17.99", "the path's end": "Ge11 8.37 7.69 14.97; Ge12 10.85 7.69 14.96; Si23 7.76 5.73 13.77; Si24 11.46 5.73 13.77; Si27 7.76 9.65 13.77; Si28 11.46 9.65 13.77; C159 8.94 7.69 16.86; C160 10.28 7.69 16.85; H161 10.91 7.68 17.74; H162 8.32 7.68 17.75"}, "run_times": ["relaxations with the learned potential PET-MAD and D3(BJ) (158 atoms): 41 s on 8 vCPUs (Intel Xeon).", "search for the step's paths with the learned potential PET-MAD and D3(BJ) (162 atoms): 4,477 s on 16 vCPUs (AMD EPYC).", "r²SCAN+rVV10 relaxation in our DFT code, with the learned potential PET-MAD choosing the steps, 3 runs (158 to 162 atoms): 70 to 173 s each on 16 vCPUs (AMD EPYC, Intel Xeon).", "r²SCAN+rVV10 single point in our DFT code, with a search for lower electronic states, 6 runs (158 to 162 atoms): 116 to 603 s each on 16 vCPUs (AMD EPYC, AMD EPYC 9755, Intel Xeon).", "r²SCAN+rVV10 relaxation of a molecule in our DFT code, with the learned potential PET-MAD choosing the steps (4 atoms): 30 s on 8 vCPUs (AMD EPYC).", "r²SCAN+rVV10 single point of a molecule in our DFT code, with a search for lower electronic states (4 atoms): 27 s on 8 vCPUs (AMD EPYC).", "r²SCAN+rVV10 search for saddles and their ends in our DFT code, with the learned potential PET-MAD choosing the steps (162 atoms): 679 s on 16 vCPUs (Intel Xeon).", "rev-vdW-DF2 single point of a molecule in our DFT code, with a search for lower electronic states (4 atoms): 10 s on 8 vCPUs (AMD EPYC).", "RPBE single point of a molecule in our DFT code, with a search for lower electronic states (4 atoms): 5 s on 8 vCPUs (AMD EPYC).", "HSE06-D3(BJ) single point of a molecule in our DFT code, with a search for lower electronic states (4 atoms): 11 s on 8 vCPUs (AMD EPYC).", "ωB97M-V single point of a molecule in our DFT code, with a search for lower electronic states (4 atoms): 32 s on 8 vCPUs (AMD EPYC).", "rev-vdW-DF2 single point in our DFT code, with a search for lower electronic states (158 atoms): 231 s on 16 vCPUs (Intel Xeon).", "RPBE single point in our DFT code, with a search for lower electronic states (158 atoms): 85 s on 16 vCPUs (Intel Xeon).", "HSE06-D3(BJ) single point in our DFT code, with a search for lower electronic states (158 atoms): 1,180 s on 16 vCPUs (Intel Xeon).", "a run of our DFT code that needed more memory, 2 runs (158 to 162 atoms): 1,182 to 1,654 s each on 16 vCPUs (Intel Xeon, Intel Xeon 6975P-C).", "ωB97M-V single point in our DFT code, with a search for lower electronic states (158 atoms): 1,404 s on 32 vCPUs (AMD EPYC).", "rev-vdW-DF2 single points on 3 structures in our DFT code, with a search for lower electronic states (162 atoms): 185 s on 16 vCPUs (AMD EPYC).", "RPBE single points on 3 structures in our DFT code, with a search for lower electronic states (162 atoms): 364 s on 16 vCPUs (Intel Xeon).", "HSE06-D3(BJ) single points on 3 structures in our DFT code, with a search for lower electronic states (162 atoms): 2,516 s on 16 vCPUs (AMD EPYC).", "ωB97M-V single points on 3 structures in our DFT code, with a search for lower electronic states (162 atoms): 9,362 s on 32 vCPUs (Intel Xeon).", "r²SCAN+rVV10 force constants by finite differences in our DFT code, 4 runs (158 to 162 atoms): 1,055 to 2,025 s each on 16 vCPUs (AMD EPYC 9755, Intel Xeon).", "r²SCAN+rVV10 force constants by finite differences in our DFT code (4 atoms): 42 s on 8 vCPUs (AMD EPYC).", "single points of a molecule or a capped cluster in HSE06-D3(BJ), ωB97M-V, r²SCAN+rVV10, in a triple-zeta basis, in our DFT code, 5 runs (4 to 25 atoms): 3 to 57 s each on 8 vCPUs (AMD EPYC).", "CCSD(T) of a molecule or a capped cluster in a triple-zeta basis, with MP2 in a quadruple-zeta one, in our DFT code, 4 runs (21 to 25 atoms): 114 to 594 s each on 32 vCPUs (AMD EPYC, Intel Xeon).", "CCSD(T) of a molecule or a capped cluster in a triple-zeta basis, with MP2 in a quadruple-zeta one, in our DFT code (4 atoms): 5 s on 8 vCPUs (AMD EPYC)."]}